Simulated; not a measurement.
{"formula": "CuNi(CN)4", "space_group": "Cmcm", "property": "altermagnetism and spin splitting", "method": {"name": "r²SCAN+rVV10", "program": "dft", "known_error": "Its classing of a given order agreed with a second analysis for all 137 antiferromagnets in our tests, so it is as sure as the calculated order and structure."}, "notes": ["The remaining notes are on the crystal's structure and ground state.", "Without a U, the gap in r²SCAN+rVV10 of a compound with moments on an open d shell can be several times too narrow.", "r²SCAN+rVV10 can choose the wrong magnetic order, or give one to a crystal that really has none."], "values": {"is_altermagnet": false, "largest_spin_moment_within_a_sphere_μB": 0.7}, "structure": {"cell": {"a": 9.813, "b": 9.863, "c": 5.981}, "sites": [["Cu", "4c", 0, 0.1126, 0.25], ["Ni", "4c", 0, 0.612, 0.25], ["C", "4c", 0, 0.4266, 0.25], ["C", "4c", 0, 0.7977, 0.25], ["C", "8g", 0.1867, 0.6124, 0.25], ["N", "4c", 0, 0.3091, 0.25], ["N", "4c", 0, 0.9154, 0.25], ["N", "8g", 0.1954, 0.1127, 0.25]], "relaxed_in": "r²SCAN+rVV10", "starting_structure": "a calculated one from the Materials Cloud three-dimensional crystals database, as copied in the data set Massive Atomic Diversity"}, "ground_state": {"method": "r²SCAN+rVV10", "program": "dft", "energy_above_hull_meV_per_atom": 406, "magnetic_order": "antiferromagnetic"}, "notes_on_the_results": {"notes": ["In the calculated order, spins are opposed in all of the Cu–Cu pairs at 3.73 Å. The real crystal's pattern can be another.", "It isn't an altermagnet, since a translation takes one spin's atoms to the other's, which makes the two spins' bands the same at every k-point. None of the orders that were searched is one."]}}